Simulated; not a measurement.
{"material": "HfO2 with Y on 6.25% of the cation sites and H on 3.12% of the anion sites, stress-free", "series": ["HfO2 with 2 Y on cation sites and 2 X on anion sites, in a cell of 32 formula units, stress-free: the element X changes", "Fluorite oxides with 2 Y on cation sites and 2 H on anion sites, in a cell of 32 formula units, stress-free: the host changes", "HfO2 with 2 X on cation sites and 2 H on anion sites, in a cell of 32 formula units, stress-free: the element X changes", "HfO2 with n Y on cation sites and n H on anion sites, in a cell of 32 formula units, stress-free: the number n changes"], "method": "Plane-wave PAW DFT in our DFT code, with static nuclei, in a neutral periodic cell of 32 formula units, Hf30Y2O62H2. Structures were searched with the learned potential PET-MAD, which also proposed the steps, and relaxed on r²SCAN+rVV10's forces at the k-point (¼, ¼, ¼). Values in r²SCAN, PBEsol and LDA are each relaxed again in that functional, on its own lattice, and HSE06's are single points on the r²SCAN+rVV10 structures. Energies, gaps and charges are taken on four k-points that include Γ, after a search for lower electronic states, which also tries spin in the main method, and in the others if the gap is narrow. A gap is between the last filled and the first empty level there, a defect's included. The smooth cutoff is centred at 570 eV, or 510 eV in HSE06. The cell's edges are free and its angles held, but for the monoclinic phase's own. The polar phase's long axis is a, its polar and spacer layers alternate along b, and its polar axis is c. Space groups are those of the pure oxides. Each phase was tested for a plateau by relaxing its atoms further, towards 0.001 eV/Å, and then its cell if they moved, and any fall of over 0.5 meV per formula unit was kept. The cations are in one fixed quasi-random arrangement. Coordinations are Hoppe's effective ones, with their weighted bond lengths. PET-MAD tried each compensating vacancy or guest anion on each site in turn, separately in each stress-free phase. The search for the tetragonal phase leans against forms in which Hf and Zr lose their eighth bond, and of two searches for a sevenfold phase, one that keeps it whole is preferred to one that half collapses. Two cells' levels are lined up by the mean electrostatic potential at their O atoms. There is no vibrational, surface or interface energy.", "known_errors": ["The checks against measurements give mean differences, for r²SCAN+rVV10 unless another method is named. Our marks were set beforehand. A value's is in brackets, and changes between compositions or stresses have to be within 50% of their size, with 80% going the right way.", "The polar phase's lattice constants, against measured ones of HfO2 with Ce, Y or Zr and of ZrO2: 0.6% off on 16 values (mark 1%). This met our marks.", "The HSE06 gap, against a film of Hf0.5Zr0.5O2: 6% too high on 1 value (mark 10%). This met our marks.", "The tetragonal phase's energy over the monoclinic's at 0 K, against the heats of that change in hot HfO2 and ZrO2: 28% too high on 2 values (mark 30%); the change is 98% off. This missed our marks.", "Whether the dopants with which one lab found a high remanent polarisation (Y, La, Sr, Ba, Nd, Sm and Er) favour polar over monoclinic HfO2, at 6.25%, more than those with a low one (Al, Ga, In, Mg, Co and Ni): 42 of 42 pairs go the right way. This met our marks. The order within either group wasn't tested.", "Which way HfO2's phases move with more Y, Sr, Ba, Mg or Ce, against experiment: 5 of 6 go the right way. This met our marks. The wrong one is Mg's.", "Other dopants weren't checked, nor the effects of vacancies or strain.", "VASP's r²SCAN+rVV10 differs by 6% on 23 energies (of 36 meV per formula unit on average).", "In undoped crystals, on 33 energies (of 47 meV per formula unit on average), the differences from the RPA are 6% for r²SCAN+rVV10, 33% for r²SCAN, 13% for PBEsol, 35% for LDA and 50% for HSE06.", "A doped cell's stress-free phases are searched twice, the second time harder. So a lower form may remain.", "Another quasi-random arrangement of the dopants changed 84 energies between phases by 24% on average, and 28 meV per formula unit at most."], "doubts": ["Some of these results are doubtful; see the notes after them."], "energy_over_the_polar_phase_meV_per_formula_unit": {"monoclinic (P2₁/c)": {"r²SCAN+rVV10": -36.1, "r²SCAN": -53.5, "PBEsol": -52.7, "LDA": -41.3, "HSE06": -63.1, "methods_agree_on_the_sign": "yes"}, "antipolar orthorhombic (Pbca)": {"r²SCAN+rVV10": -15.7, "r²SCAN": -12.0, "PBEsol": -12.9, "LDA": -14.8, "HSE06": -9.7, "methods_agree_on_the_sign": "yes"}, "tetragonal (P4₂/nmc)": {"r²SCAN+rVV10": 64.4, "PBEsol": 58.5, "LDA": 49.9, "HSE06": 61.2, "methods_agree_on_the_sign": "yes among these, but there is no value in r²SCAN"}, "non-polar orthorhombic (Pbcn)": {"r²SCAN+rVV10": 82.5, "r²SCAN": 40.9, "PBEsol": 80.2, "HSE06": 20.3, "methods_agree_on_the_sign": "yes among these, but there is no value in LDA"}}, "lowest_of_these": {"r²SCAN+rVV10": "monoclinic", "r²SCAN": "monoclinic", "PBEsol": "monoclinic", "LDA": "monoclinic", "HSE06": "monoclinic"}, "r²SCAN+rVV10_over_the_polar_phase_in_two_other_quasi_random_arrangements_searched_once_meV_per_formula_unit": [{"monoclinic": -39.6, "antipolar": -15.9, "tetragonal": 60.6, "Pbcn": 73.6}, {"monoclinic": -38.9, "antipolar": -14.2, "tetragonal": 61.9, "Pbcn": 79.7}], "changes": {"from": "HfO2, stress-free", "the monoclinic (P2₁/c) phase's energy over the polar phase's, in meV per formula unit": {"r²SCAN+rVV10": 8.1, "r²SCAN": 8.2, "PBEsol": 8.1, "LDA": 8.3, "HSE06": 6.2, "methods_agree_on_the_sign": "yes"}, "the antipolar orthorhombic (Pbca) phase's energy over the polar phase's, in meV per formula unit": {"r²SCAN+rVV10": 4.1, "r²SCAN": 4.0, "PBEsol": 3.8, "LDA": 3.8, "HSE06": 3.7, "methods_agree_on_the_sign": "yes"}, "the tetragonal (P4₂/nmc) phase's energy over the polar phase's, in meV per formula unit": {"r²SCAN+rVV10": -16.9, "PBEsol": -16.8, "LDA": -18.4, "HSE06": -16.0, "methods_agree_on_the_sign": "yes among these, but there is no value in r²SCAN"}, "the non-polar orthorhombic (Pbcn) phase's energy over the polar phase's, in meV per formula unit": {"r²SCAN+rVV10": 16.6, "r²SCAN": 20.5, "PBEsol": 17.6, "HSE06": 24.4, "methods_agree_on_the_sign": "yes among these, but there is no value in LDA"}, "the polar phase's gap, in eV": {"r²SCAN+rVV10": -0.16, "r²SCAN": -0.14, "PBEsol": -0.13, "LDA": -0.14, "HSE06": -0.18, "methods_agree_on_the_sign": "yes"}, "the polar phase's last filled and first empty levels, in eV": {"HSE06": [-0.01, -0.2]}}, "phases": {"polar orthorhombic (Pca2₁)": {"search": "PET-MAD relaxed 171 starts, of which 171 kept this phase, and r²SCAN+rVV10 refined 18.", "r²SCAN+rVV10": {"a_b_c_A": [5.24, 5.032, 5.065], "volume_per_cation_site_A3": 33.38, "by_element": {"Y": {"coordination": 6.9, "bond_A": 2.252, "bader_charge_e": 2.23}, "Hf": {"coordination": 6.8, "bond_A": 2.129, "bader_charge_e": 2.73}, "O": {"coordination": 3.4, "bond_A": 2.133, "bader_charge_e": -1.37}, "H": {"coordination": 3.0, "bond_A": 2.136, "bader_charge_e": -0.66}}, "mean_anion_shifts_from_fluorite_A": {"tetragonal_along_a": 0.348, "polar_along_c": 0.279, "antipolar_along_c": 0.279}, "rms_shift_from_the_pure_phase_A": 0.07}, "r²SCAN": {"a_b_c_A": [5.256, 5.044, 5.08]}, "PBEsol": {"a_b_c_A": [5.236, 5.031, 5.062]}, "LDA": {"a_b_c_A": [5.189, 4.991, 5.018]}, "gap_eV": {"r²SCAN+rVV10": 4.82, "r²SCAN": 4.84, "PBEsol": 4.25, "LDA": 4.23, "HSE06": 5.96}, "lowest_sites_found": [{"what": "H", "bonded_sites": ["Hf", "Hf", "Y"], "nearest_dopant_A": 2.0}, {"what": "H", "bonded_sites": ["Hf", "Hf", "Y"], "nearest_dopant_A": 2.0}]}, "monoclinic (P2₁/c)": {"search": "PET-MAD relaxed 171 starts, of which 171 kept this phase, and r²SCAN+rVV10 refined 18.", "r²SCAN+rVV10": {"a_b_c_A": [5.288, 5.115, 5.182], "angles_deg": [90.0, 90.0, 99.2], "volume_per_cation_site_A3": 34.59, "by_element": {"Y": {"coordination": 6.9, "bond_A": 2.237, "bader_charge_e": 2.21}, "Hf": {"coordination": 6.7, "bond_A": 2.124, "bader_charge_e": 2.72}, "O": {"coordination": 3.4, "bond_A": 2.131, "bader_charge_e": -1.36}, "H": {"coordination": 2.9, "bond_A": 2.115, "bader_charge_e": -0.64}}}, "r²SCAN": {"a_b_c_A": [5.314, 5.135, 5.183], "angles_deg": [90.0, 90.0, 99.4]}, "PBEsol": {"a_b_c_A": [5.291, 5.118, 5.177], "angles_deg": [90.0, 90.0, 99.5]}, "LDA": {"a_b_c_A": [5.237, 5.072, 5.141], "angles_deg": [90.0, 90.0, 99.5]}, "gap_eV": {"r²SCAN+rVV10": 4.7, "r²SCAN": 4.73, "PBEsol": 4.11, "LDA": 4.07, "HSE06": 5.82}, "last_filled_and_first_empty_levels'_shifts_from_the_polar_phase_eV": {"HSE06": [0.01, -0.12]}, "lowest_sites_found": [{"what": "H", "bonded_sites": ["Hf", "Hf", "Y"], "nearest_dopant_A": 2.0}, {"what": "H", "bonded_sites": ["Hf", "Hf", "Y"], "nearest_dopant_A": 2.0}]}, "antipolar orthorhombic (Pbca)": {"search": "PET-MAD relaxed 171 starts, of which 171 kept this phase, and r²SCAN+rVV10 refined 18.", "r²SCAN+rVV10": {"a_b_c_A": [5.229, 5.005, 5.068], "volume_per_cation_site_A3": 33.16, "by_element": {"Y": {"coordination": 6.9, "bond_A": 2.25, "bader_charge_e": 2.22}, "Hf": {"coordination": 6.8, "bond_A": 2.132, "bader_charge_e": 2.72}, "O": {"coordination": 3.4, "bond_A": 2.135, "bader_charge_e": -1.37}, "H": {"coordination": 3.0, "bond_A": 2.146, "bader_charge_e": -0.66}}}, "r²SCAN": {"a_b_c_A": [5.239, 5.02, 5.083]}, "PBEsol": {"a_b_c_A": [5.226, 5.005, 5.065]}, "LDA": {"a_b_c_A": [5.185, 4.962, 5.021]}, "gap_eV": {"r²SCAN+rVV10": 4.78, "r²SCAN": 4.77, "PBEsol": 4.18, "LDA": 4.15, "HSE06": 5.88}, "last_filled_and_first_empty_levels'_shifts_from_the_polar_phase_eV": {"HSE06": [-0.09, -0.16]}, "lowest_sites_found": [{"what": "H", "bonded_sites": ["Hf", "Hf", "Y"], "nearest_dopant_A": 2.0}, {"what": "H", "bonded_sites": ["Hf", "Hf", "Y"], "nearest_dopant_A": 2.0}]}, "tetragonal (P4₂/nmc)": {"search": "PET-MAD relaxed 243 starts, of which 194 kept this phase, and r²SCAN+rVV10 refined 18.", "r²SCAN+rVV10": {"a_b_c_A": [5.171, 5.059, 5.069], "volume_per_cation_site_A3": 33.15, "by_element": {"Y": {"coordination": 7.6, "bond_A": 2.292, "bader_charge_e": 2.25}, "Hf": {"coordination": 6.7, "bond_A": 2.136, "bader_charge_e": 2.73}, "O": {"coordination": 3.4, "bond_A": 2.145, "bader_charge_e": -1.37}, "H": {"coordination": 2.7, "bond_A": 2.103, "bader_charge_e": -0.63}}, "rms_shift_from_the_pure_phase_A": 0.12, "share_of_Hf_and_Zr_with_eight_bonds_of_those_that_vacancies_allow": 0.9}, "PBEsol": {"a_b_c_A": [5.16, 5.056, 5.066]}, "LDA": {"a_b_c_A": [5.094, 5.014, 5.025]}, "gap_eV": {"r²SCAN+rVV10": 4.89, "PBEsol": 4.23, "LDA": 4.12, "HSE06": 5.91}, "last_filled_and_first_empty_levels'_shifts_from_the_polar_phase_eV": {"HSE06": [0.23, 0.19]}, "lowest_sites_found": [{"what": "H", "bonded_sites": ["Hf", "Hf", "Hf", "Y"], "nearest_dopant_A": 2.1}, {"what": "H", "bonded_sites": ["Hf", "Hf", "Hf", "Hf"], "nearest_dopant_A": 4.0}]}, "non-polar orthorhombic (Pbcn)": {"search": "PET-MAD relaxed 171 starts, of which 171 kept this phase, and r²SCAN+rVV10 refined 18.", "r²SCAN+rVV10": {"a_b_c_A": [5.674, 4.944, 5.199], "volume_per_cation_site_A3": 36.46, "by_element": {"Y": {"coordination": 5.9, "bond_A": 2.23, "bader_charge_e": 2.24}, "Hf": {"coordination": 5.8, "bond_A": 2.078, "bader_charge_e": 2.73}, "O": {"coordination": 2.9, "bond_A": 2.083, "bader_charge_e": -1.37}, "H": {"coordination": 2.9, "bond_A": 2.124, "bader_charge_e": -0.67}}}, "r²SCAN": {"a_b_c_A": [5.72, 4.938, 5.225]}, "PBEsol": {"a_b_c_A": [5.679, 4.945, 5.196]}, "gap_eV": {"r²SCAN+rVV10": 5.26, "r²SCAN": 5.25, "PBEsol": 4.66, "HSE06": 6.39}, "last_filled_and_first_empty_levels'_shifts_from_the_polar_phase_eV": {"HSE06": [-0.26, 0.17]}, "lowest_sites_found": [{"what": "H", "bonded_sites": ["Hf", "Hf", "Y"], "nearest_dopant_A": 2.0}, {"what": "H", "bonded_sites": ["Hf", "Hf", "Y"], "nearest_dopant_A": 2.0}]}}, "r²SCAN+rVV10_structure_of_the_polar_phase": {"cell_A": [[10.48, 0.0, 0.0], [0.0, 10.063, 0.0], [0.0, 0.0, 10.13]], "fractional_positions": {"Y": "0.0126 0.0061 0.0045; 0.2386 0.5078 0.2526", "Hf": "0.0155 0.0098 0.4994; 0.9831 0.2436 0.2509; 0.9829 0.2417 0.7509; 0.0169 0.5093 0.0016; 0.0169 0.5085 0.5005; 0.9858 0.7401 0.2515; 0.9852 0.7359 0.7433; 0.2342 0.0099 0.2533; 0.2318 0.0075 0.7492; 0.2641 0.2355 0.9929; 0.2651 0.2406 0.5025; 0.2331 0.5082 0.7509; 0.2668 0.7416 0.0003; 0.2673 0.7438 0.5010; 0.5176 0.0085 0.9997; 0.5171 0.0100 0.5003; 0.4893 0.2382 0.2505; 0.4841 0.2412 0.7505; 0.5140 0.5086 0.9980; 0.5147 0.5118 0.4983; 0.4841 0.7445 0.2503; 0.4830 0.7423 0.7496; 0.7373 0.0103 0.2480; 0.7343 0.0099 0.7484; 0.7661 0.2437 0.9999; 0.7667 0.2432 0.5004; 0.7330 0.5097 0.2511; 0.7322 0.5088 0.7490; 0.7610 0.7365 0.0003; 0.7657 0.7430 0.5003", "O": "0.1394 0.1489 0.1289; 0.1164 0.1478 0.3764; 0.1313 0.1445 0.6246; 0.1224 0.1517 0.8712; 0.0633 0.4075 0.1762; 0.1792 0.4079 0.4440; 0.0635 0.4135 0.6863; 0.1877 0.4136 0.9371; 0.1273 0.6547 0.1213; 0.1160 0.6485 0.3793; 0.1329 0.6461 0.6256; 0.1139 0.6442 0.8735; 0.0696 0.9118 0.1991; 0.1868 0.9159 0.4387; 0.0628 0.9109 0.6839; 0.1856 0.9044 0.9240; 0.3859 0.1112 0.1235; 0.3685 0.1098 0.3742; 0.3840 0.1065 0.6243; 0.3679 0.1016 0.8735; 0.4256 0.3481 0.4184; 0.3157 0.3384 0.6834; 0.4327 0.3384 0.9318; 0.3890 0.6111 0.1220; 0.3737 0.6155 0.3802; 0.3818 0.6047 0.6267; 0.3656 0.6059 0.8744; 0.3191 0.8442 0.1784; 0.4332 0.8466 0.4282; 0.3177 0.8403 0.6801; 0.4378 0.8397 0.9300; 0.6340 0.1455 0.1250; 0.6177 0.1462 0.3746; 0.6332 0.1467 0.6249; 0.6154 0.1437 0.8754; 0.5589 0.4114 0.1796; 0.6797 0.4102 0.4294; 0.5646 0.4105 0.6792; 0.6827 0.4119 0.9292; 0.6345 0.6447 0.1251; 0.6181 0.6478 0.3750; 0.6322 0.6453 0.6249; 0.6149 0.6447 0.8746; 0.5709 0.9110 0.1789; 0.6850 0.9116 0.4287; 0.5671 0.9107 0.6790; 0.6908 0.9102 0.9298; 0.8784 0.1153 0.1303; 0.8666 0.1056 0.3772; 0.8826 0.1059 0.6246; 0.8622 0.1103 0.8719; 0.8128 0.3442 0.1805; 0.9306 0.3423 0.4295; 0.8154 0.3414 0.6790; 0.9325 0.3422 0.9295; 0.8812 0.6066 0.1237; 0.8655 0.6067 0.3740; 0.8816 0.6043 0.6234; 0.8651 0.6113 0.8734; 0.8257 0.8478 0.1662; 0.9325 0.8397 0.4331; 0.8169 0.8390 0.6834", "H": "0.3214 0.3282 0.1691; 0.9307 0.8271 0.9186"}}, "notes_on_the_results": {"doubts": ["In r²SCAN, the tetragonal phase relaxed to a structure nearer to the polar phase. It ended 0.08 Å rms from the pure polar phase, with 0 atoms over 0.7 Å from its sites, and 5% of the way to another variant of it.", "In LDA, the Pbcn phase relaxed to a structure nearer to the tetragonal phase. It ended 0.12 Å rms from the pure tetragonal phase, with 0 atoms over 0.7 Å from its sites, and 8% of the way to the antipolar phase."]}, "run_times": ["one phase's search with PET-MAD, and its r²SCAN+rVV10 relaxations in our DFT code, 20 runs (96 atoms): 659 to 4,950 s each on 8 vCPUs (AMD EPYC, AMD EPYC 9755, Intel Xeon).", "tighter r²SCAN+rVV10 relaxations of the phases in our DFT code, 15 runs (96 atoms): 65 to 127 s each on 8 vCPUs (AMD EPYC 9755).", "r²SCAN+rVV10 single points in our DFT code, with a search for lower electronic states and Bader charges (96 atoms): 2,406 s on 8 vCPUs (AMD EPYC 9755).", "the phases, bands and saddle relaxed again in r²SCAN, in our DFT code, with steps from PET-MAD (96 atoms): 2,717 s on 8 vCPUs (AMD EPYC 9755).", "tighter r²SCAN relaxations of the phases in our DFT code (96 atoms): 278 s on 8 vCPUs (AMD EPYC 9755).", "r²SCAN single points in our DFT code, with a search for lower electronic states (96 atoms): 1,170 s on 8 vCPUs (AMD EPYC 9755).", "the phases, bands and saddle relaxed again in PBEsol, in our DFT code, with steps from PET-MAD (96 atoms): 2,018 s on 8 vCPUs (AMD EPYC 9755).", "tighter PBEsol relaxations of the phases in our DFT code (96 atoms): 264 s on 8 vCPUs (AMD EPYC 9755).", "PBEsol single points in our DFT code, with a search for lower electronic states (96 atoms): 248 s on 8 vCPUs (AMD EPYC 9755).", "the phases, bands and saddle relaxed again in LDA, in our DFT code, with steps from PET-MAD (96 atoms): 5,855 s on 8 vCPUs (AMD EPYC 9755).", "tighter LDA relaxations of the phases in our DFT code (96 atoms): 239 s on 8 vCPUs (AMD EPYC 9755).", "LDA single points in our DFT code, with a search for lower electronic states (96 atoms): 240 s on 8 vCPUs (AMD EPYC 9755).", "HSE06 single points in our DFT code, with a search for lower electronic states, 2 runs (96 atoms): 79 to 80 s each on one H100.", "r²SCAN+rVV10 single points in our DFT code, with a search for lower electronic states, 3 runs (96 atoms): 237 to 365 s each on 8 vCPUs (AMD EPYC 9755)."]}